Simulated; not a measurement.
{"formula": "Cd(PF6)Cl", "space_group": "P1", "property": "relaxed structure and formation energy", "method": {"name": "r²SCAN+rVV10", "program": "dft", "known_error": "On layered crystals in our tests, it missed measured formation enthalpies by 0.08 eV per atom and volumes by 1.9% on average; but in 131 F-rich crystals, r²SCAN+rVV10, mostly without a U, made every volume smaller than the measured one, by 6% on average. Its competing phases and elements may have used any of our builds. Put on one zero, their energies agreed within 0.13 meV per atom in nine of ten, but about one magnetic run in fifty ended in another state."}, "notes": ["The hull is built from a list of measured and predicted phases of these elements, in the same method. Most of those were relaxed by a learned potential and then loosely by DFT, which in a few left the potential's cell as it was.", "A label such as F1 counts that element's sites, in the structure's order.", "The formation energy is relative to hcp Cd, black P (measured enthalpies usually start from red P or else from white P, which lies higher), Cl₂ molecules and F₂ molecules.", "Our list of phases has no other structure of this formula, so none was compared.", "The gap of a halide in r²SCAN+rVV10 is typically 25 to 35% too narrow, by our tests."], "values": {"formation_energy_eV_per_atom": -2.521, "energy_above_hull_meV_per_atom": 24, "cohesive_energy_eV_per_atom": 3.8, "band_gap_eV": 4.0, "gap_is_direct": false, "least_direct_gap_eV": 4.05, "density_g_per_cm3": 3.85, "volume_Å3_per_atom": 14.03, "magnetic_order": "none", "dimensions_of_bonding": 3, "is_polar": true, "nearest_neighbours_Å": {"P–F": 1.57, "Cd–F": 2.35, "Cd–Cl": 2.45}, "neighbours": {"Cd": "5 F at 2.35 to 2.64 Å and 2 Cl at 2.45 and 2.46 Å [1 more F at 3.02 Å]", "P": "6 F at 1.57 to 1.66 Å", "Cl": "2 Cd at 2.45 and 2.46 Å (135° apart)", "F1, F2, F5 and F6": "1 P at 1.61 to 1.66 Å and 1 Cd at 2.41 to 2.64 Å (P–F–Cd 102 to 143°)", "F3": "1 P at 1.65 Å and 1 Cd at 2.35 Å (P–F–Cd 106°)", "F4": "1 P at 1.57 Å"}, "lowest_mixture_of_other_formulas": [{"formula": "PF5", "space_group": "P6_3/mmc", "share_of_atoms": 0.667, "formation_energy_eV_per_atom": -2.827, "structure_is_from": "the Materials Project"}, {"formula": "CdCl2", "space_group": "R-3m", "share_of_atoms": 0.167, "formation_energy_eV_per_atom": -1.429, "structure_is_from": "the Materials Project"}, {"formula": "CdF2", "space_group": "Fm-3m", "share_of_atoms": 0.167, "formation_energy_eV_per_atom": -2.529, "structure_is_from": "the Materials Project"}], "energy_above_that_mixture_meV_per_atom": 24}, "structure": {"cell": {"a": 4.54, "b": 5.089, "c": 5.588, "alpha": 94.49, "beta": 90.52, "gamma": 101.19}, "sites": [["Cd", "1a", 0, 0, 0], ["P", "1a", 0.9729, 0.4374, 0.6193], ["Cl", "1a", 0.4851, 0.9274, 0.1506], ["F", "1a", 0.1095, 0.3414, 0.3707], ["F", "1a", 0.1759, 0.7338, 0.6209], ["F", "1a", 0.2421, 0.3411, 0.7693], ["F", "1a", 0.7077, 0.5251, 0.4842], ["F", "1a", 0.777, 0.1363, 0.6422], ["F", "1a", 0.8438, 0.5276, 0.8831]], "relaxed_in": "r²SCAN+rVV10", "before_relaxation": {"source": "a calculated one from the Alexandria database", "space_group": "P1", "cell": {"a": 4.571, "b": 5.27, "c": 6.043, "alpha": 92.96, "beta": 92.41, "gamma": 101.2}, "sites": [["Cd", "1a", 0, 0, 0], ["P", "1a", 0.9851, 0.4462, 0.6302], ["Cl", "1a", 0.4976, 0.9511, 0.1566], ["F", "1a", 0.1253, 0.3237, 0.4188], ["F", "1a", 0.2061, 0.7249, 0.6213], ["F", "1a", 0.2375, 0.3525, 0.8017], ["F", "1a", 0.7318, 0.5314, 0.4791], ["F", "1a", 0.7685, 0.1619, 0.6674], ["F", "1a", 0.8456, 0.5625, 0.8609]]}}, "notes_on_the_results": {"notes": ["DFT reaches this structure both by itself and after a learned potential has taken the relaxation's first steps. No distortion of lower symmetry was looked for, except any that an order of spins or orbitals brings, so the crystal may be unstable against one.", "Through its 2 Cl and 5 F, Cd shares edges with 2 P, and corners with 2 Cd and 1 P. Through its 6 F, P shares edges with 2 Cd, and a corner with 1 Cd.", "The crystal's strongest bonds, judged by their lengths, formed layers before its relaxation, and now form a three-dimensional network. A bond that joins them, Cd–F, has shortened from 2.95 to 2.58 Å.", "No moments survive from a start with parallel spins.", "The band gap is indirect, from the zone-boundary point k = (0.5, 0, −0.5) to Γ. The least direct gap lies at Γ. Here k is in the reciprocal axes of the conventional cell."]}, "run_times": {"relaxation_and_ground_state": ["The learned potential PET-MAD, first guess at the structure, which DFT may not use (9 atoms): 12 s on 4 vCPUs (AMD EPYC).", "r²SCAN+rVV10 single point, 2 runs (9 atoms, 72 k-points, spin-polarised): 27 s each on 4 vCPUs (Intel Xeon).", "r²SCAN+rVV10 relaxation, 4 runs (9 atoms): from 6 s (48 k-points, 3 steps) to 23 s (300 k-points, 2 steps) on 16 vCPUs (Intel Xeon), summing to 56 s.", "r²SCAN+rVV10 single point with band energies (9 atoms, 80 k-points, bands at 259 k-points): 14 s on 16 vCPUs (Intel Xeon).", "r²SCAN+rVV10 single point with band energies (9 atoms, 80 k-points, bands at 38 k-points): 17 s on 4 vCPUs (Intel Xeon).", "Together these used 24 vCPU-minutes."]}}